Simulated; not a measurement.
{"formula": "SrCuTeF", "space_group": "P4/nmm", "property": "point defect", "of": {"defect": "Cr on Cu's site"}, "method": {"name": "r²SCAN supercell at one k-point, searched from several starting structures in PBEsol, corrected for its size, and set against HSE06's band edges", "program": "VASP 6.6.1, with our DFT code for the band edges and the permittivity, and pydefect 0.10.1 for the correction", "known_error": "Twenty-nine levels of Ti to Cu, nearly all in tetrahedral semiconductors, were 0.2 eV from measured ones on average, but both in gaps of over 3.5 eV were 0.8 too high; formation energies were 0.5 eV off for Schottky and Frenkel pairs, nearly all in halides, and a like calculation of neutral oxygen vacancies was 0.8 eV off."}, "notes": ["Charges from +3 to −3 were calculated, in a supercell of 48 atoms whose images lie 9.5 Å apart. There, at one mean-value k-point, away from Γ, VASP relaxed 42 defect structures with PBEsol, and then, with r²SCAN, the best at each charge that the defect held. A relaxation stops, often at its first step in the second functional, once it is predicted to gain under 4 meV more in the first or 8 meV in the second, and that gain is counted. One that runs out of steps may have up to 50 meV left. The size correction (after Kumagai and Oba) uses a static permittivity of 12.1 to 13.1 by axis.", "The band edges are HSE06's, by our DFT code, 2.5 eV apart. Aligned by the mean electrostatic potential, HSE06's valence-band top lies 0.51 eV below r²SCAN's, and its conduction-band bottom 0.20 eV above r²SCAN's, whose gap is 1.84 eV with the supercell's settings. These values leave out spin–orbit coupling, which narrows the ground state's gap by 0.15 eV. Unless it is said below, a deep level stays put while those edges move, so its depth changes by that edge's shift.", "Only the nearest neighbours are listed, so longer bonds may be left out.", "The remaining notes are on the crystal's structure and ground state.", "r²SCAN puts Cu's and Ag's filled d levels too high, so such a compound's gap is typically 0.6 to 1.1 eV too narrow, and can close.", "With spin–orbit coupling a gap in r²SCAN is usually too narrow, so it needn't be nearer the real one than the gap without."], "caution": "Some of these results are doubtful; see the notes after them.", "structure": {"origin_choice": 2, "cell": {"a": 4.24, "c": 9.206}, "sites": [["Sr", "2c", 0.25, 0.25, 0.3542], ["Cu", "2a", 0.75, 0.25, 0], ["Te", "2c", 0.25, 0.25, 0.8262], ["F", "2b", 0.75, 0.25, 0.5]], "relaxed_in": "r²SCAN", "starting_structure": "a calculated one from the Materials Project"}, "values": {"stable_charges": null, "transition_levels": null, "formation_energy_with_fermi_level_at_valence_band_top_eV": null, "formation_energy_with_fermi_level_in_mid_gap_eV": null}, "ground_state": {"method": "r²SCAN", "program": "our DFT code", "energy_above_hull_meV_per_atom": 11, "magnetic_order": "none"}, "notes_on_the_results": {"notes": ["The defect's levels aren't settled, since at a charge of −1 a run didn't finish or didn't settle.", "The study goes on without counting those runs of the defect, so none of the numbers below is settled. As the Fermi level rises through the gap, the defect's charge goes from +1 to 0, then −2. (+1/0) lies 0.51 eV above the valence-band top and 2.03 eV below the conduction-band bottom. (0/−2) isn't settled: at a charge of −1, a state that holds its hole may be missing. Whatever that state's energy, the charges 0 and −2 cross 2.27 eV above the valence-band top and 0.27 eV below the conduction-band bottom. The charge of 0 may not be stable at all, since the state at a charge of −1 may lie lower. But one of the defect's orbitals is on the border between those that move with their band edge and those that don't, which leaves its donor level (between 2.03 and 2.54 eV below the conduction-band bottom) unsettled.", "At a charge of +1, with four unpaired electrons and 91% of the atoms' spin on one Cr, it has 4 Te at 2.67 to 2.70 Å and 4 Cu at 3.02 Å, where Cu had 4 Te at 2.66 Å and 4 Cu at 3.00 Å. At a charge of 0, with five unpaired electrons and 94% of the atoms' spin on one Cr, it has 4 Te at 2.72 Å and 4 Cu at 2.98 to 3.01 Å, where Cu had 4 Te at 2.66 Å and 4 Cu at 3.00 Å. At a charge of −2, with three unpaired electrons and 87% of the atoms' spin on one Cr, it has 5 Cu at 2.50 to 3.19 Å and 4 Te at 2.76 to 2.89 Å, where Cu had 4 Te at 2.66 Å and 4 Cu at 3.00 Å, and lies 0.3 Å off the site, and 2 Cu atoms have moved 1.2 to 1.5 Å off their sites.", "Formation energy, not settled: 1.25 eV with the Fermi level in mid-gap (0.74 eV at the valence-band top and 0.71 eV at the conduction-band bottom), under the conditions of growth that favour the defect most, with chemical potentials, counted from the elements at 0 K, of −0.95 eV for Cr and 0.00 eV for Cu, in equilibrium with elemental Cu, solid Cu₇Te₄ from OQMD and solid CuCr₂Te₄ from the Materials Project. These energies put the crystal 11 meV per atom above its competing phases of other formulas, which is within the functional's error, so it is taken as level with them, which narrows the chemical potentials' range or fixes them.", "At a charge of +1 the defect can capture an electron from the conduction-band bottom, which frees 2.03 eV. Its luminescence isn't settled, since its level (+1/0) turns on whether one of its orbitals moves with a band edge, which is in doubt, so these numbers are only for information. The atoms then move, by 1.6 amu^½ Å in mass-weighted distance, and give 0.22 eV to phonons, so the emission peaks at 1.82 eV. Of that relaxation, 0.15 eV is the correction for the cell's size, mostly for the ions' polarisation beyond it. The motion and its forces are only those within the cell. They relax too little within the cell for the phonons' energy to be told from noise, but by a classical estimate the band is 0.25 eV wide at half its height at 300 K. As it came, that energy is 18 meV, for a Huang–Rhys factor of 12.2, which is only for information. The two states' parabolas cross 3.8 eV up, which is the classical barrier to capture without light. Any error in HSE06's gap passes into these energies.", "At a charge of −1 at least one starting structure didn't settle, or rearranged the whole cell, and is left out. Where Cr has a partly filled d or f shell, its levels are less sure, since r²SCAN misplaces such a shell. At a charge of +2 a state with five unpaired electrons lay lowest in PBEsol, but had some of its charge in a band. So the one that was kept, with three unpaired electrons, may be an excited state, and that charge more stable than it seems.", "These further numbers aren't settled. By r²SCAN's own states, at +3, +2, +1, 0, −1, −2 and −3, (−1/−2) lies 0.21 eV inside the valence band."]}, "run_times": {"this_property": ["Our DFT code, r²SCAN single point (8 atoms, 64 k-points): 6 s on 4 vCPUs (AMD EPYC).", "Our DFT code, HSE06 single point (8 atoms, 64 k-points): 17 s on 16 vCPUs (AMD EPYC).", "Our DFT code, r²SCAN single point with band energies (8 atoms, 128 k-points, bands at 4 k-points): 9 s on 4 vCPUs (AMD EPYC).", "Our DFT code, r²SCAN DFPT Γ-point phonons, permittivity and Born charges with their ground state (8 atoms, 100 k-points, further k-points of its own for the field's response): 28 s on 16 vCPUs (AMD EPYC).", "pydefect, finite-size charge corrections, 48 runs: 2 to 3 s each on 4 vCPUs (AMD EPYC), summing to 1.9 min.", "Its runs, timed or not, include those on the perfect crystal, and any on an element, but not those behind its hull of competing phases."]}}